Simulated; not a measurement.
{"formula": "PrCu3Ru4O12", "space_group": "Im-3", "property": "surface energy and work function", "of": {"face": "(2 1 1)", "terminations": ["O, with PrRu (out of PrCuRu2) at 0.11 Å, O at 0.22 Å, O at 0.52 Å and O at 1.18 Å beneath it as cut", "O, with CuRu (out of PrCuRu2) at 0.65 Å and O at 1.07 Å beneath it as cut"]}, "method": {"name": "r²SCAN on a slab", "program": "our DFT code", "known_error": "In our r²SCAN tests on four faces of Fe and Ni, work functions were 0.25 to 1.0 eV too low, and Fe's mean surface energy matched measurement; other magnets' are untested."}, "notes": ["The surface stress is rough: in our test on one face of a metal, it went from 0.8 to 1.9 N/m with the mesh and the thickness.", "The moments are sizes, for each element's outermost atoms, however deep those lie. Each is within a sphere whose radius is about 0.4 of its atom's shortest bond, so a change in that bond at the face changes the value by that alone.", "The cut isn't flat, but goes round some atoms.", "The cut breaks 11.7 Ru–O (2.00 Å), 8.8 Pr–O (2.63 Å) and 2.9 Cu–O (1.93 Å) bonds per nm², for the two new faces together.", "The slab's two sides differ, so its energy and stress are their means, and any pair of numbers is in the order of the terminations.", "The slab is bare and stoichiometric. A learned potential (PET-OMat) chose its cut and starting positions, from which r²SCAN relaxed it, with its middle held. A reconstruction may have been missed, and no other thickness was tried.", "The remaining notes are on the crystal's structure and ground state.", "Pr is calculated as trivalent, with its 4f electrons held in the core, so their moment and levels are left out. Its PAW file is pslibrary's, regenerated with an added f projector that was set by agreement with VASP.", "r²SCAN binds monovalent Cu in oxides too weakly against divalent Cu and the metal, by about 0.1 eV for each Cu atom in our test against measurement. So it makes Cu₂O unstable against CuO and Cu, though the real one is stable.", "Without a U, r²SCAN can turn an insulating oxide or halide with moments into a metal.", "r²SCAN can give a metal moments that are too large, or that the real one lacks, and can choose the wrong order."], "caution": "Some of these results are doubtful; see the notes after them.", "values": {"mean_surface_energy_J_per_m2": 1.54, "work_function_eV": [4.31, 4.9], "mean_tensile_surface_stress_averaged_over_directions_N_per_m": 1.0, "outer_atoms_move_out_from_slab_middle_A": [{"O": -0.11}, {"O": 0.1}], "moment_within_spheres_of_topmost_atoms_μB": [{"Ru": 0.84, "Cu": 0.36}, {"Ru": 0.65, "Cu": 0.16}], "their_moment_within_spheres_in_the_crystal_μB": [{"Ru": 0.83, "Cu": 0.42}, {"Ru": 0.83, "Cu": 0.42}]}, "structure": {"cell": {"a": 7.463}, "sites": [["Pr", "2a", 0, 0, 0], ["Cu", "6b", 0, 0.5, 0.5], ["Ru", "8c", 0.25, 0.25, 0.25], ["O", "24g", 0, 0.1717, 0.3071]], "relaxed_in": "r²SCAN", "starting_structure": "a calculated one from the Materials Project", "slab": {"atoms": 80, "thickness_A": 12.2, "surface_cell": {"a": 6.46, "b": 10.55, "gamma": 90.0}}}, "ground_state": {"method": "r²SCAN", "program": "our DFT code", "energy_above_hull_meV_per_atom": 11, "magnetic_order_without_4f_moments": "ferrimagnetic"}, "notes_on_the_results": {"notes": ["Relaxing moves O atoms by up to 1.9 Å, so the values are of a face that has rearranged, and may no longer end as it was cut.", "The slab was started in the crystal's magnetic order, and no other was tried, but the spins of some Ru atoms near a face turned over.", "The remaining notes are on the crystal's structure and ground state.", "The ground state leaves out spin–orbit coupling, which is strong on Ru, and can change or remove the moments, and with them the order and any gap."]}, "run_times": {"this_property": ["The learned potential PET-OMat, first guess at the structure, which DFT may not use (20 atoms): 5 s on 4 vCPUs (AMD EPYC).", "The learned potential PET-OMat, screening and relaxations of candidate slabs, 4 runs: from 52 s (at most 96 atoms, 1 face) to 3.6 min (at most 137 atoms, 5 faces) on 16 vCPUs (AMD EPYC), summing to 6.8 min.", "Our DFT code, r²SCAN relaxation in a fixed cell, 5 runs (spin-polarised, cell with vacuum): from 2.0 min (40 atoms, 36 k-points, 6 steps) to 21 min (80 atoms, 24 k-points, 7 steps) on 16 vCPUs, summing to 45 min.", "Our DFT code, r²SCAN single point, 8 runs (spin-polarised): from 2.9 min (40 atoms, 81 k-points, cell with vacuum) to 22 min (80 atoms, 54 k-points, cell with vacuum) on 16 vCPUs (Intel Xeon), summing to 59 min.", "Together these used 30 vCPU-hours.", "These runs were for 5 cuts of its faces together."]}}